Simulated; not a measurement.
{"formula": "WMoSe4", "space_group": "Cmm2", "property": "quasiparticle band gap", "method": {"name": "G₀W₀ from r²SCAN, without phonons or spin–orbit coupling, but for the values that name the coupling", "program": "dft", "known_error": "In our tests on nine chalcogenides, nitrides and silicides of early transition metals, G₀W₀ from r²SCAN missed the measured gap by 0.15 eV on average, and was usually too wide."}, "notes": ["For the gap with spin–orbit coupling, each band edge is moved as the coupling moves it in r²SCAN.", "The DFT code gives the quasiparticle levels, and our own scripts extrapolate them in plane waves and k-points and interpolate them onto a denser mesh of k-points.", "Coordinates of k are in the reciprocal axes of the conventional cell."], "caution": "The crystal's structure or ground state is in some doubt; see the notes after the results.", "structure": {"cell": {"a": 3.311, "b": 13.329, "c": 5.713}, "sites": [["W", "2a", 0, 0, 0], ["Mo", "2b", 0, 0.5, 0.4978], ["Se", "4e", 0, 0.1247, 0.3323], ["Se", "4e", 0, 0.3756, 0.8327]], "relaxed_in": "r²SCAN+rVV10", "starting_structure": "a calculated one from the Open Quantum Materials Database"}, "values": {"band_gap_eV": 1.4, "gap_type": "indirect", "valence_top_at": "zone-boundary point k = (0, 1, 0)", "conduction_bottom_at": "near k = (0.2, 0, 0.5)", "least_direct_gap_eV": 1.82, "least_direct_gap_at": "near k = (0.35, 0, 0)", "numerical_error_eV": 0.08, "quasiparticle_weight_at_valence_top": 0.75, "quasiparticle_weight_at_conduction_bottom": 0.76, "gap_between_the_same_states_in_r²SCAN_eV": 1.1, "gap_between_the_same_states_with_bare_exchange_eV": 5.6, "band_gap_with_spin_orbit_eV": 1.37, "least_direct_gap_with_spin_orbit_eV": 1.64}, "measured": ["Measured on Mo0.5W0.5Se2 (monolayer, P63/mmc): optical gap 1.63 eV (monolayer, 12 K, photoluminescence).", "Measured on Mo0.5W0.5Se2 (monolayer, P63/mmc): optical gap 1.57 eV (monolayer, 300 K, photoluminescence).", "Measured on MoWSe4 (alloy, P63/mmc): smallest direct gap 1.6 eV (80 K, reflectance).", "Measured on MoWSe4 (alloy, P63/mmc): smallest direct gap 1.56 eV (optical absorption at room temperature)."], "ground_state": {"method": "r²SCAN+rVV10", "program": "dft", "energy_above_hull_meV_per_atom": 6, "band_gap_eV": 1.08, "band_gap_with_spin_orbit_eV": 1.04, "magnetic_order": "none"}, "notes_on_the_results": {"notes": ["G₀W₀ starts from r²SCAN without rVV10, whose gap on this structure is 1.10 eV.", "On 144 k-points, with the screening and the empty bands cut off at 100 eV, G₀W₀'s gap is an unconverged 1.36 eV. Extrapolating the mesh, from 80 and 144 points, changes that by +0.02 eV. Extrapolating the basis, by runs with harder PAW files and cutoffs of up to 260 eV on a coarser mesh, and by a remainder that is fitted to higher cutoffs in small cells, changes it by +0.02 eV. An edge lies between the mesh's points, where the correction is interpolated. The numerical error is about ±0.08 eV, mostly from the basis.", "The remaining notes are on the crystal's structure and ground state.", "Another structure of this formula, one from the Materials Project in space group P-6m2, lies 5 meV per atom below the crystal."]}, "run_times": {"this_property": ["G₀W₀@r²SCAN quasiparticle energies with their ground state, 2 runs (6 atoms, 332 bands, 100 eV screening cutoff): 28 s (80 k-points) and 39 s (144 k-points) on 16 vCPUs (AMD EPYC).", "G₀W₀@r²SCAN quasiparticle energies with their ground state, 4 runs (6 atoms, 6 k-points): from 11 s (332 bands, 100 eV screening cutoff) to 92 s (1,253 bands, 260 eV screening cutoff) on 4 vCPUs (AMD EPYC), summing to 2.4 min.", "r²SCAN+rVV10 single point with band energies, 2 runs (6 atoms, 80 k-points): 7 s (bands at 2 k-points) and 10 s (bands at 38 k-points) on 4 vCPUs (AMD EPYC).", "r²SCAN single point, 2 runs (6 atoms): 8 s (80 k-points) and 12 s (360 k-points) on 4 vCPUs (AMD EPYC).", "r²SCAN single point with band energies, 4 runs (6 atoms, 80 k-points): from 7 s (bands at 2 k-points) to 15 s (bands at 100 k-points) on 4 vCPUs (AMD EPYC), summing to 41 s.", "r²SCAN+SOC single point with band energies (6 atoms, 80 k-points, with a search for the band edges over many further k-points): 9 s on 16 vCPUs (AMD EPYC).", "Together these used 35 vCPU-minutes."]}}